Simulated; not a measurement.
{"formula": "V2Ru", "space_group": "Cmcm", "property": "plasma frequency and Fermi velocity", "method": {"name": "r²SCAN", "program": "The DFT code and BoltzTraP2 26.3.1", "known_error": "In our tests on 28 metals, its plasma frequencies missed the measured ones by 13% in the median and were mostly too high, most of all in the magnets Fe and FeSn, at 1.7 and 2.6 times the measured."}, "notes": ["BoltzTraP2 interpolated the bands from 1110 irreducible k-points. The sums over the Fermi surface are at 300 K, without spin–orbit coupling. The plasma frequency is Drude's, unscreened. All electrons are taken to have one mean free path λ, which isn't calculated. Correlations that make electrons heavier are left out."], "caution": "The crystal's structure or ground state is in some doubt; see the notes after the results.", "structure": {"cell": {"a": 2.962, "b": 12.651, "c": 4.227}, "sites": [["V", "4c", 0, 0.0865, 0.25], ["V", "4c", 0, 0.7499, 0.25], ["Ru", "4c", 0, 0.4176, 0.25]], "relaxed_in": "r²SCAN", "starting_structure": "a calculated one from the Alexandria database"}, "values": {"plasma_frequency_eV": 4.98, "rms_fermi_velocity_1e5_m_per_s": 4.71, "resistivity_times_mean_free_path_1e-16_ohm_m2": 10.2, "lowest_plasma_frequency_eV": 4.84, "highest_plasma_frequency_eV": 5.23, "resistivity_times_mean_free_path_along_best_axis_1e-16_ohm_m2": 9.34, "resistivity_times_mean_free_path_along_worst_axis_1e-16_ohm_m2": 10.6}, "ground_state": {"method": "r²SCAN", "program": "dft", "energy_above_hull_meV_per_atom": 11, "magnetic_order": "none"}, "notes_on_the_results": {"notes": ["The plasma frequency is 5.23 eV along a, 4.87 along c and 4.84 along b, with a root mean square of 4.98. On their own k-mesh, these sums have 0.57 states per eV and atom at the Fermi level.", "The resistivity times λ is 9.34 × 10⁻¹⁶ Ω m² along a, 10.6 along c and 10.6 along b, with a harmonic mean of 10.2.", "The remaining notes are on the crystal's structure and ground state.", "The crystal lies 11 meV per atom above another structure of this formula, one from OQMD in space group I4/mmm."]}, "run_times": {"this_property": ["r²SCAN single point with band energies, 3 runs (6 atoms, 560 k-points): from 13 s (bands at 170 k-points) to 24 s (bands at 320 k-points) on 4 vCPUs (Intel Xeon), summing to 58 s.", "r²SCAN single point with band energies, 2 runs (6 atoms, 560 k-points): 5 s (bands at 491 k-points) and 6 s (bands at 1,110 k-points) on 16 vCPUs (AMD EPYC).", "BoltzTraP2, band interpolation and Boltzmann transport, 3 runs (6 atoms): from 6 s (9 bands, 170 irreducible k-points) to 12 s (10 bands, 1,110 irreducible k-points) on 4 vCPUs (Intel Xeon), summing to 26 s.", "Together these used 8.5 vCPU-minutes."]}}